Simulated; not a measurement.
{"formula": "RbKCaCl4", "space_group": "I4mm", "property": "Bader charges", "method": {"name": "r²SCAN+rVV10, with Bader's analysis of the density", "program": "our DFT code", "known_error": "In our tests on over 100 crystals, our DFT code's and VASP's mean charges of an element differed by 0.01 e in the median, and by about 0.3 e at most, in perchlorates, where our DFT code's match a calculation with all the electrons."}, "notes": ["A Bader charge is not an oxidation state: in a salt it's usually smaller, and in an alloy it also counts how the atoms share the space.", "Our own script averages the atoms' charges, and gives any maximum of the density on a bond between two like atoms of a non-metal or metalloid to those atoms.", "The remaining notes are on the crystal's structure and ground state.", "The gap of a halide in r²SCAN+rVV10 is typically 25 to 35% too narrow, by our tests."], "values": {"mean_charges_e": {"Rb": 0.88, "K": 0.89, "Ca": 1.57, "Cl": -0.84}, "mean_basin_volumes_Å3": {"Rb": 29.8, "K": 24.1, "Ca": 12.2, "Cl": 36.8}}, "structure": {"cell": {"a": 5.27, "c": 16.097}, "sites": [["Rb", "2a", 0, 0, 0], ["K", "2a", 0, 0, 0.2809], ["Ca", "2a", 0, 0, 0.6395], ["Cl", "2a", 0, 0, 0.4716], ["Cl", "2a", 0, 0, 0.806], ["Cl", "4b", 0, 0.5, 0.1427]], "relaxed_in": "r²SCAN+rVV10", "starting_structure": "a calculated one from the Alexandria database"}, "ground_state": {"method": "r²SCAN+rVV10", "program": "our DFT code", "energy_above_hull_meV_per_atom": 48, "magnetic_order": "none"}, "notes_on_the_results": {"notes": ["The basins leave out 5% of the cell, where the density is under 0.001 electrons per bohr³."]}, "run_times": {"this_property": ["Our DFT code, r²SCAN+rVV10 single point with Bader charges (7 atoms, 200 k-points): 27 s on 4 vCPUs (Intel Xeon)."]}}